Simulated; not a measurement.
{"formula": "Cu2Ga3", "space_group": "C2/c", "property": "electric field gradients and quadrupole couplings", "method": {"name": "r²SCAN", "program": "dft", "known_error": "In our tests on 74 crystals, 83 quadrupole couplings of various elements lay typically 10% from the measured ones, and within 25% four times in five, though small ones can be far off."}, "notes": ["The gradients are for atoms at rest. Vzz is the tensor's principal value of largest size. A coupling is the size of eQVzz/h, for the isotope's tabulated quadrupole moment Q (Stone, IAEA, INDC(NDS)-0833, 2021). A site's number counts its element's sites in the structure's order."], "caution": "Some of these results are doubtful; see the notes after them.", "structure": {"cell": {"a": 12.064, "b": 4.277, "c": 6.934, "beta": 123.43}, "sites": [["Cu", "8f", 0.0791, 0.1824, 0.1729], ["Ga", "4e", 0, 0.692, 0.25], ["Ga", "8f", 0.1776, 0.3091, 0.6049]], "relaxed_in": "r²SCAN", "starting_structure": "a calculated one from the Alexandria database"}, "values": {"sites": {"Cu": {"Vzz_1e21_V_per_m2": 1.3, "asymmetry": 0.28, "Vzz_axis": "at 59° to its shortest bond (to Ga)", "isotope": "63Cu", "quadrupole_coupling_size_MHz": 6.9, "highest_NQR_line_MHz": 3.49}, "Ga1": {"Vzz_1e21_V_per_m2": 5.18, "asymmetry": 0.65, "isotope": "69Ga", "quadrupole_coupling_size_MHz": 21.4, "highest_NQR_line_MHz": 11.4}, "Ga2": {"Vzz_1e21_V_per_m2": -3.68, "asymmetry": 0.64, "isotope": "69Ga", "quadrupole_coupling_size_MHz": 15.2, "highest_NQR_line_MHz": 8.11}}}, "ground_state": {"method": "r²SCAN", "program": "dft", "energy_above_hull_meV_per_atom": 58, "magnetic_order": "none"}, "notes_on_the_results": {"notes": ["By Löwdin's projections, Cu's d orbitals hold 9.69 electrons, and dxy + dx²−y² − (dxz + dyz)/2 − dz² is 0.00, with z along the axis of Vzz. These counts move charge from anions to cations, so they compare only between sites with like neighbours, and to about 0.03 electron. A positive imbalance makes Vzz more positive, but uneven p orbitals, which aren't counted, often outweigh it.", "At Ga1 and Ga2, a coarser mesh of k-points may change the gradient by up to a quarter, or by 0.04 × 10²¹ V/m² where it is small."]}, "run_times": {"this_property": ["r²SCAN single point with electric field gradients, 2 runs (10 atoms): 20 s (1,215 k-points) and 27 s (2,560 k-points) on 16 vCPUs (AMD EPYC).", "r²SCAN single point (10 atoms, 576 k-points): 14 s on 16 vCPUs (AMD EPYC).", "Together these used 16 vCPU-minutes."]}}